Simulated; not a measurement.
{"material": "amorphous Ge₁₅Se₇₅Te₁₀", "nominal_atomic_percent": {"Ge": 15.0, "Se": 75.0, "Te": 10.0}, "how_its_cells_were_made": "A learned potential (a NEP) cooled 6 melts of about 100 atoms (starting temperature 1200 K) at 0.7 K/ps, under 0.3 GPa, and another, PET-MAD, annealed them. VASP, in r²SCAN+rVV10 without spin, then relaxed each glass's atoms and volume at 0 K. The melts were cooled under a load, which was chosen to bring six trial glasses near their measured densities. So fast a quench leaves more disorder than a real glass has, and the composition may really crystallise or unmix.", "cell": "Number 4 of 6. One cell's values scatter about the glass's.", "atoms_in_the_cell": {"Ge": 15, "Se": 75, "Te": 10}, "structure": {"method": "A learned potential's quench, last relaxed in r²SCAN+rVV10 by our DFT code.", "cubic_cell_side_angstrom": 14.585, "positions_angstrom": {"Ge": [[5.01, 4.17, 11.0], [11.24, 9.89, 13.11], [8.94, 12.48, 0.54], [13.16, 4.89, 9.34], [2.99, 4.8, 3.9], [6.25, 10.39, 1.6], [12.12, 8.41, 1.86], [8.07, 3.42, 12.87], [13.29, 13.6, 9.99], [9.06, 7.62, 7.46], [4.48, 6.63, 8.64], [11.18, 9.75, 7.06], [0.49, 0.07, 12.87], [0.25, 9.85, 3.39], [4.35, 7.76, 2.84]], "Se": [[8.02, 5.52, 13.91], [5.26, 6.53, 10.88], [0.14, 7.67, 4.31], [5.34, 12.29, 0.52], [5.28, 9.77, 12.14], [2.66, 14.13, 7.49], [13.53, 9.63, 7.26], [8.43, 1.24, 5.61], [6.61, 1.35, 1.62], [4.77, 13.8, 4.56], [2.58, 7.4, 1.28], [12.52, 10.41, 3.09], [4.82, 4.48, 7.6], [3.68, 6.82, 4.9], [4.9, 9.98, 3.5], [12.85, 8.55, 14.21], [1.69, 8.78, 12.01], [10.79, 8.31, 8.93], [1.31, 1.86, 14.23], [8.47, 11.0, 2.34], [6.92, 1.54, 13.87], [9.74, 8.7, 5.46], [4.02, 4.05, 13.16], [5.47, 8.41, 7.41], [14.01, 5.89, 7.37], [14.34, 12.94, 14.28], [0.93, 12.69, 10.05], [12.71, 0.28, 8.04], [5.31, 11.29, 10.21], [10.31, 2.87, 12.21], [2.15, 14.37, 11.2], [8.3, 13.64, 4.65], [7.38, 8.8, 8.68], [8.36, 5.38, 7.26], [0.03, 3.17, 10.12], [7.18, 5.82, 5.27], [11.48, 3.5, 6.61], [9.24, 0.64, 9.21], [12.87, 10.33, 11.42], [2.13, 6.99, 8.57], [1.5, 11.11, 4.95], [13.19, 6.57, 11.04], [3.62, 3.33, 9.27], [4.39, 1.94, 2.19], [11.68, 11.81, 10.03], [10.96, 4.03, 8.86], [4.91, 3.36, 4.02], [2.43, 5.03, 1.59], [12.12, 5.61, 5.91], [7.14, 3.17, 10.69], [5.81, 12.57, 6.32], [1.53, 10.13, 1.37], [11.97, 1.01, 3.86], [10.45, 12.77, 5.0], [3.86, 12.0, 7.45], [3.18, 10.37, 12.92], [12.63, 4.92, 14.55], [13.67, 6.68, 2.47], [4.0, 0.86, 6.07], [1.28, 3.85, 5.27], [13.41, 2.63, 2.89], [9.6, 0.16, 1.06], [7.47, 1.27, 7.71], [9.22, 8.88, 12.36], [3.56, 1.75, 13.48], [10.53, 12.07, 7.27], [6.34, 6.85, 1.93], [6.24, 8.47, 0.19], [7.14, 12.4, 13.59], [8.05, 14.18, 10.9], [9.87, 7.67, 1.95], [12.95, 0.4, 11.87], [10.9, 12.11, 13.87], [0.93, 2.03, 3.82], [11.66, 14.09, 2.1]], "Te": [[10.62, 5.41, 3.02], [14.2, 11.92, 6.44], [9.9, 6.43, 12.33], [7.71, 11.83, 9.81], [1.9, 9.31, 9.53], [8.19, 4.31, 3.42], [14.46, 5.23, 12.81], [11.63, 2.59, 14.37], [1.5, 12.68, 1.52], [0.16, 1.81, 7.98]]}}, "density": {"method": "The volume that VASP's r²SCAN+rVV10 gave after the learned potential's quench.", "known_error": "It was about 4% under the measured density in 32 chalcogenide glasses and films.", "g_per_cm3": 4.44}, "thermal_conductivity": {"method": "Calculated by the harmonic theory of Allen and Feldman, in r²SCAN+rVV10 without spin, by our plane-wave PAW DFT code. That relaxed the cell's atoms again at its volume, to 0.003 eV/Å, and found its force constants by perturbation theory, at 300 eV and Γ. They were interpolated to 4×4×4 wavevectors, with the long-ranged forces of the Born charges. A mode's diffusivity sums its couplings to the others by the heat flux, and we gave that sum's delta function a Gaussian's standard deviation of 0.35 meV, which is four spacings of the lower half of the modes. The modes have Bose–Einstein statistics, and the structure is frozen at every temperature. Anharmonicity, the long free paths of sound waves, any electrons' heat and a film's interfaces are left out.", "known_error": "It usually reads low, and it failed its check on changes. For about 35 chalcogenide glasses and films at room temperature, it gave a median of about 0.75 of the measured value, and 0.6 to 1.15 for eight in ten. Most bulk selenides read about 0.7, as did Ge₂Sb₂Te₅, the best-measured film, while one laboratory's films and two Te-rich glasses mostly read high. It followed the changes among bulk Ge–Ga–Se glasses, but among like tellurides it did worse than assuming none. Other temperatures are unchecked, and many such glasses soften or crystallise below 600 K.", "at_300_k_w_per_m_k": 0.136, "along_x_y_and_z_at_300_k_w_per_m_k": [0.139, 0.142, 0.127], "by_temperature_w_per_m_k": {"100 K": 0.126, "150 K": 0.131, "200 K": 0.134, "250 K": 0.135, "300 K": 0.136, "400 K": 0.136, "500 K": 0.137, "600 K": 0.137}}, "dielectric_response": {"method": "Perturbation theory in r²SCAN+rVV10 by our DFT code, on one shifted k-point, with the ions' part from the harmonic modes at Γ. One soft mode can dominate that part in a cell.", "known_error": "These weren't checked against measurements, and defect levels in a quenched cell's gap can inflate them. In 99 chalcogenide cells the electronic constant was a median 6% above that of a method in VASP, and the static one 9%.", "electronic_dielectric_constant": 7.55, "static_dielectric_constant": 9.39, "mean_born_charges_e": {"Ge": 2.43, "Se": -0.55, "Te": 0.49}}, "run_times": ["r²SCAN+rVV10 relaxation, perturbation theory with a field and Allen–Feldman sums in our DFT code (100 atoms): 1,124 s on 16 vCPUs (AMD EPYC)."]}